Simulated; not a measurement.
{"material": "Ag(111) on Pt₂Si(100) (ThH₂ structure)", "family": "metal films on silicides and a germanide", "design": {"metal": "Ag(111)", "substrate": "Pt2Si(100)"}, "interface": "Ag(111) on Pt₂Si(100) (ThH₂ structure)", "metal_structure": "fcc", "model": "A clean film on a clean face, at 0 K. It is strained to a common cell with at least six of its atoms to a layer, and never to a smaller one or a multiple of that, even where the two lattices match, so it usually meets the face at many different sites. The work of adhesion is the work to part them, or twice the metal's surface energy if that is less. The contact angle follows from it by the Young–Dupré equation.", "method": "r²SCAN+rVV10 with PAW at 450 eV, in the DFT code. The learned potential PET-MAD searched for the face's reconstruction and the film's placing, and DFT relaxed the lowest that it found, with the ceramic's lower half held and the film's outer layers rigid. There is no dipole correction. Each material's crystal and surface energy, and an insulator's band edges, were calculated once beforehand, and aren't among this design's timed runs.", "check_against_measurements": {"summary": "No measurement of wetting was found for these crystals, so the values are unchecked. On insulating oxides and halides, the same method's changes were 0.73 J/m² off, against 0.84 for predicting none.", "properties": {}}, "work_of_adhesion_J_per_m2": 2.35, "work_to_part_J_per_m2": 2.35, "work_to_part_before_sides_relax_J_per_m2": 2.53, "work_to_part_by_PET_MAD_J_per_m2": 1.9, "given_back_as_sides_relax_J_per_m2": {"film": 0.1, "ceramic": 0.07}, "contact_angle_degrees": 26, "metal_surface_energy_J_per_m2": 1.24, "ceramic_surface_energy_mean_of_both_faces_J_per_m2": 2.01, "first_layer_above_highest_ceramic_atom_angstrom": 2.31, "first_layer_to_nearest_ceramic_atom": {"Ag–Pt": {"least_angstrom": 2.66, "mean_angstrom": 2.84, "film_atoms": 16, "film_atoms_near_the_least": 15, "near_means_within_angstrom": 0.35}, "Ag–Si": {"least_angstrom": 2.56, "mean_angstrom": 3.2, "film_atoms": 16, "film_atoms_near_the_least": 7, "near_means_within_angstrom": 0.35}}, "in_the_top_angstrom_of_a_cell_of_the_bare_face": "1 Si and 2 Pt", "area_angstrom2": 116.7, "film_principal_strains": [0.0294, -0.0146], "angle_as_laid_between_film_shortest_in_plane_bond_and_face_shortest_repeat_degrees": 31.1, "k_mesh": [4, 2, 1], "crystals": ["Pt₂Si is indexed in I4/mmm, with a = 3.935 Å, c = 5.933 Å, as DFT relaxed it. It started from the Crystallography Open Database's entry 1539010, which PET-MAD relaxed first."], "structure_relaxed_by_PET_MAD": {"cell_angstrom": [[0.0, 5.933, 0.0], [-19.673, 0.0, 0.0], [0.0, 0.0, 28.532]], "elements": ["Pt", "Pt", "Pt", "Pt", "Pt", "Pt", "Pt", "Pt", "Pt", "Pt", "Si", "Si", "Si", "Si", "Si", "Pt", "Pt", "Pt", "Pt", "Pt", "Pt", "Pt", "Pt", "Pt", "Pt", "Si", "Si", "Si", "Si", "Si", "Pt", "Pt", "Pt", "Pt", "Pt", "Pt", "Pt", "Pt", "Pt", "Pt", "Si", "Si", "Si", "Si", "Si", "Pt", "Pt", "Pt", "Pt", "Pt", "Pt", "Pt", "Pt", "Pt", "Pt", "Si", "Si", "Si", "Si", "Si", "Pt", "Pt", "Pt", "Pt", "Pt", "Pt", "Pt", "Pt", "Pt", "Pt", "Si", "Si", "Si", "Si", "Si", "Ag", "Ag", "Ag", "Ag", "Ag", "Ag", "Ag", "Ag", "Ag", "Ag", "Ag", "Ag", "Ag", "Ag", "Ag", "Ag", "Ag", "Ag", "Ag", "Ag", "Ag", "Ag", "Ag", "Ag", "Ag", "Ag", "Ag", "Ag", "Ag", "Ag", "Ag", "Ag", "Ag", "Ag", "Ag", "Ag", "Ag", "Ag", "Ag", "Ag", "Ag", "Ag", "Ag", "Ag", "Ag", "Ag", "Ag", "Ag", "Ag", "Ag", "Ag", "Ag", "Ag", "Ag", "Ag", "Ag", "Ag", "Ag", "Ag", "Ag", "Ag", "Ag", "Ag", "Ag"], "positions_angstrom": [[-13.774, 4.548, 5.615], [-9.839, 4.548, 5.615], [-5.905, 4.548, 5.615], [-1.97, 4.548, 5.615], [-17.708, 4.548, 5.615], [-13.774, 1.379, 5.616], [-9.839, 1.379, 5.616], [-5.905, 1.379, 5.616], [-1.97, 1.379, 5.616], [-17.709, 1.379, 5.616], [-15.742, 5.931, 5.5], [-11.807, 5.931, 5.5], [-7.872, 5.931, 5.5], [-3.938, 5.931, 5.5], [-0.003, 5.931, 5.5], [-15.74, 1.495, 7.544], [-11.805, 1.495, 7.544], [-7.871, 1.495, 7.544], [-3.936, 1.495, 7.544], [-0.002, 1.495, 7.544], [-15.74, 4.436, 7.544], [-11.805, 4.436, 7.544], [-7.871, 4.436, 7.544], [-3.936, 4.436, 7.544], [-0.002, 4.436, 7.544], [-13.773, 2.966, 7.466], [-9.838, 2.966, 7.466], [-5.904, 2.966, 7.466], [-1.969, 2.966, 7.466], [-17.707, 2.966, 7.466], [-13.771, 4.45, 9.503], [-9.836, 4.45, 9.503], [-5.902, 4.45, 9.503], [-1.967, 4.45, 9.503], [-17.706, 4.45, 9.503], [-13.771, 1.483, 9.503], [-9.836, 1.483, 9.503], [-5.902, 1.483, 9.503], [-1.967, 1.483, 9.503], [-17.706, 1.483, 9.503], [-15.738, 0.0, 9.503], [-11.804, 0.0, 9.503], [-7.869, 0.0, 9.503], [-3.935, 0.0, 9.503], [0.0, 0.0, 9.503], [-15.741, 1.483, 11.498], [-11.801, 1.487, 11.476], [-7.867, 1.518, 11.42], [-3.935, 1.486, 11.479], [0.002, 1.483, 11.499], [-15.742, 4.44, 11.498], [-11.802, 4.443, 11.478], [-7.868, 4.42, 11.422], [-3.936, 4.444, 11.481], [0.001, 4.44, 11.5], [-13.772, 2.964, 11.586], [-9.848, 2.969, 11.539], [-5.888, 2.969, 11.54], [-1.967, 2.964, 11.59], [-17.706, 2.962, 11.605], [-13.736, 4.49, 13.513], [-9.79, 4.483, 13.47], [-5.95, 4.482, 13.476], [-2.008, 4.489, 13.522], [-17.705, 4.481, 13.565], [-13.737, 1.436, 13.513], [-9.794, 1.46, 13.47], [-5.945, 1.461, 13.475], [-2.005, 1.437, 13.522], [-17.704, 1.437, 13.564], [-15.726, 5.927, 13.477], [-11.747, 5.934, 13.451], [-7.869, 5.941, 13.317], [-3.994, 5.934, 13.458], [-0.012, 5.926, 13.479], [-20.104, 7.418, 15.831], [-37.374, 5.915, 16.046], [-25.098, 7.425, 16.107], [-22.628, 5.912, 15.924], [-20.104, 10.341, 15.828], [-37.369, 8.883, 15.965], [-30.004, 7.426, 16.098], [-27.541, 5.899, 15.879], [-25.097, 10.311, 16.104], [-22.625, 8.88, 15.786], [-34.953, 7.416, 15.849], [-32.445, 5.913, 15.908], [-30.004, 10.318, 16.096], [-27.551, 8.876, 15.18], [-34.954, 10.348, 15.847], [-32.46, 8.883, 15.772], [-20.892, 8.88, 18.234], [-38.124, 7.406, 18.317], [-25.824, 8.874, 18.382], [-23.329, 7.401, 18.301], [-20.884, 5.912, 18.267], [-38.125, 10.354, 18.316], [-30.764, 8.875, 18.371], [-28.242, 7.408, 18.274], [-25.827, 5.906, 18.361], [-23.329, 10.354, 18.301], [-35.649, 8.879, 18.288], [-33.201, 7.404, 18.248], [-30.751, 5.908, 18.359], [-28.244, 10.341, 18.277], [-35.64, 5.912, 18.302], [-33.201, 10.351, 18.248], [-21.659, 10.359, 20.679], [-19.2, 8.876, 20.679], [-26.577, 10.359, 20.679], [-24.118, 8.876, 20.679], [-21.659, 7.393, 20.679], [-19.2, 5.91, 20.679], [-31.496, 10.359, 20.679], [-29.036, 8.876, 20.679], [-26.577, 7.393, 20.679], [-24.118, 5.91, 20.679], [-36.414, 10.359, 20.679], [-33.955, 8.876, 20.679], [-31.496, 7.393, 20.679], [-29.036, 5.91, 20.679], [-36.414, 7.393, 20.679], [-33.955, 5.91, 20.679], [-20.02, 7.393, 23.032], [-37.233, 5.91, 23.032], [-24.938, 7.393, 23.032], [-22.479, 5.91, 23.032], [-20.02, 10.359, 23.032], [-37.233, 8.876, 23.032], [-29.856, 7.393, 23.032], [-27.397, 5.91, 23.032], [-24.938, 10.359, 23.032], [-22.479, 8.876, 23.032], [-34.774, 7.393, 23.032], [-32.315, 5.91, 23.032], [-29.856, 10.359, 23.032], [-27.397, 8.876, 23.032], [-34.774, 10.359, 23.032], [-32.315, 8.876, 23.032]]}, "structure_relaxed_by_DFT": {"cell_angstrom": [[0.0, 5.933, 0.0], [-19.673, 0.0, 0.0], [0.0, 0.0, 28.532]], "elements": ["Pt", "Pt", "Pt", "Pt", "Pt", "Pt", "Pt", "Pt", "Pt", "Pt", "Si", "Si", "Si", "Si", "Si", "Pt", "Pt", "Pt", "Pt", "Pt", "Pt", "Pt", "Pt", "Pt", "Pt", "Si", "Si", "Si", "Si", "Si", "Pt", "Pt", "Pt", "Pt", "Pt", "Pt", "Pt", "Pt", "Pt", "Pt", "Si", "Si", "Si", "Si", "Si", "Pt", "Pt", "Pt", "Pt", "Pt", "Pt", "Pt", "Pt", "Pt", "Pt", "Si", "Si", "Si", "Si", "Si", "Pt", "Pt", "Pt", "Pt", "Pt", "Pt", "Pt", "Pt", "Pt", "Pt", "Si", "Si", "Si", "Si", "Si", "Ag", "Ag", "Ag", "Ag", "Ag", "Ag", "Ag", "Ag", "Ag", "Ag", "Ag", "Ag", "Ag", "Ag", "Ag", "Ag", "Ag", "Ag", "Ag", "Ag", "Ag", "Ag", "Ag", "Ag", "Ag", "Ag", "Ag", "Ag", "Ag", "Ag", "Ag", "Ag", "Ag", "Ag", "Ag", "Ag", "Ag", "Ag", "Ag", "Ag", "Ag", "Ag", "Ag", "Ag", "Ag", "Ag", "Ag", "Ag", "Ag", "Ag", "Ag", "Ag", "Ag", "Ag", "Ag", "Ag", "Ag", "Ag", "Ag", "Ag", "Ag", "Ag", "Ag", "Ag"], "positions_angstrom": [[-13.774, 4.548, 5.615], [-9.839, 4.548, 5.615], [-5.905, 4.548, 5.615], [-1.97, 4.548, 5.615], [-17.708, 4.548, 5.615], [-13.774, 1.379, 5.616], [-9.839, 1.379, 5.616], [-5.905, 1.379, 5.616], [-1.97, 1.379, 5.616], [-17.709, 1.379, 5.616], [-15.742, 5.931, 5.5], [-11.807, 5.931, 5.5], [-7.872, 5.931, 5.5], [-3.938, 5.931, 5.5], [-0.003, 5.931, 5.5], [-15.74, 1.495, 7.544], [-11.805, 1.495, 7.544], [-7.871, 1.495, 7.544], [-3.936, 1.495, 7.544], [-0.002, 1.495, 7.544], [-15.74, 4.436, 7.544], [-11.805, 4.436, 7.544], [-7.871, 4.436, 7.544], [-3.936, 4.436, 7.544], [-0.002, 4.436, 7.544], [-13.773, 2.966, 7.466], [-9.838, 2.966, 7.466], [-5.904, 2.966, 7.466], [-1.969, 2.966, 7.466], [-17.707, 2.966, 7.466], [-13.771, 4.45, 9.503], [-9.836, 4.45, 9.503], [-5.902, 4.45, 9.503], [-1.967, 4.45, 9.503], [-17.706, 4.45, 9.503], [-13.771, 1.483, 9.503], [-9.836, 1.483, 9.503], [-5.902, 1.483, 9.503], [-1.967, 1.483, 9.503], [-17.706, 1.483, 9.503], [-15.738, 0.0, 9.503], [-11.804, 0.0, 9.503], [-7.869, 0.0, 9.503], [-3.935, 0.0, 9.503], [0.0, 0.0, 9.503], [-15.744, 1.491, 11.488], [-11.805, 1.494, 11.467], [-7.871, 1.523, 11.409], [-3.936, 1.492, 11.47], [0.001, 1.492, 11.488], [-15.744, 4.433, 11.486], [-11.805, 4.436, 11.466], [-7.87, 4.413, 11.41], [-3.935, 4.437, 11.47], [0.001, 4.431, 11.486], [-13.776, 2.962, 11.571], [-9.852, 2.967, 11.526], [-5.888, 2.967, 11.529], [-1.967, 2.962, 11.575], [-17.707, 2.961, 11.585], [-13.738, 4.5, 13.478], [-9.789, 4.488, 13.433], [-5.956, 4.489, 13.434], [-2.003, 4.5, 13.485], [-17.707, 4.492, 13.523], [-13.739, 1.418, 13.477], [-9.791, 1.449, 13.431], [-5.954, 1.447, 13.432], [-2.003, 1.418, 13.484], [-17.707, 1.42, 13.522], [-15.729, 5.924, 13.45], [-11.745, 5.93, 13.414], [-7.873, 5.936, 13.284], [-3.998, 5.93, 13.422], [-0.011, 5.924, 13.444], [-20.091, 7.422, 15.77], [-37.368, 5.916, 15.985], [-25.076, 7.431, 16.033], [-22.604, 5.914, 15.863], [-20.091, 10.339, 15.768], [-37.368, 8.882, 15.897], [-30.007, 7.424, 16.033], [-27.532, 5.904, 15.839], [-25.074, 10.313, 16.032], [-22.602, 8.88, 15.738], [-34.961, 7.421, 15.784], [-32.462, 5.912, 15.854], [-30.007, 10.318, 16.032], [-27.546, 8.879, 15.17], [-34.962, 10.338, 15.782], [-32.461, 8.88, 15.726], [-20.892, 8.878, 18.137], [-38.13, 7.405, 18.217], [-25.834, 8.874, 18.26], [-23.328, 7.401, 18.204], [-20.876, 5.912, 18.159], [-38.13, 10.352, 18.216], [-30.776, 8.874, 18.26], [-28.247, 7.406, 18.181], [-25.827, 5.908, 18.252], [-23.328, 10.354, 18.204], [-35.649, 8.877, 18.188], [-33.208, 7.403, 18.151], [-30.765, 5.908, 18.253], [-28.247, 10.342, 18.182], [-35.635, 5.91, 18.202], [-33.208, 10.349, 18.15], [-21.66, 10.36, 20.536], [-19.201, 8.877, 20.536], [-26.578, 10.36, 20.536], [-24.119, 8.877, 20.536], [-21.66, 7.394, 20.536], [-19.201, 5.91, 20.536], [-31.496, 10.36, 20.536], [-29.037, 8.877, 20.536], [-26.578, 7.394, 20.536], [-24.119, 5.91, 20.536], [-36.415, 10.36, 20.536], [-33.956, 8.877, 20.536], [-31.496, 7.394, 20.536], [-29.037, 5.91, 20.536], [-36.415, 7.394, 20.536], [-33.956, 5.91, 20.536], [-20.021, 7.394, 22.889], [-37.234, 5.91, 22.889], [-24.939, 7.394, 22.889], [-22.48, 5.91, 22.889], [-20.021, 10.36, 22.889], [-37.234, 8.877, 22.889], [-29.857, 7.394, 22.889], [-27.398, 5.91, 22.889], [-24.939, 10.36, 22.889], [-22.48, 8.877, 22.889], [-34.775, 7.394, 22.889], [-32.316, 5.91, 22.889], [-29.857, 10.36, 22.889], [-27.398, 8.877, 22.889], [-34.775, 10.36, 22.889], [-32.316, 8.877, 22.889]]}, "run_times": ["search of a film's placings with PET-MAD (139 atoms): 44 s on 16 vCPUs (Intel Xeon).", "r²SCAN+rVV10 relaxation of a slab, 5 runs (64 to 139 atoms): 75 to 1,854 s each on 16 vCPUs (AMD EPYC, Intel Xeon)."]}